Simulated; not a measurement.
{"formula": "Sr2BiGaO6", "space_group": "I4/m", "property": "band gap", "method": {"name": "HSE06, without phonons or spin–orbit coupling, but for the values that name the coupling", "program": "dft", "known_error": "In our tests on 31 oxides and halides of Zn, Cd, Ga, In, Ge, Sn or Sb, HSE06's gap was nearly always narrower than the measured one, by 0.55 eV on average."}, "notes": ["The change that spin–orbit coupling makes to the gap is from HSE06 made self-consistent with it.", "Coordinates of k are in the reciprocal axes of the conventional cell."], "values": {"band_gap_eV": 1.76, "gap_type": "indirect", "valence_top_at": "zone-boundary point k = (0, 0, 1)", "conduction_bottom_at": "Γ", "least_direct_gap_eV": 1.82, "least_direct_gap_at": "Γ", "band_gap_with_spin_orbit_eV": 1.79, "least_direct_gap_with_spin_orbit_eV": 1.85}, "structure": {"cell": {"a": 5.623, "c": 8.225}, "sites": [["Sr", "4d", 0, 0.5, 0.25], ["Bi", "2a", 0, 0, 0], ["Ga", "2b", 0, 0, 0.5], ["O", "4e", 0, 0, 0.2544], ["O", "8h", 0.2058, 0.3096, 0]], "relaxed_in": "r²SCAN", "starting_structure": "a calculated one from the Alexandria database"}, "ground_state": {"method": "r²SCAN", "program": "dft", "energy_above_hull_meV_per_atom": 22, "band_gap_eV": 1.0, "band_gap_with_spin_orbit_eV": 1.02, "magnetic_order": "none"}, "run_times": {"this_property": ["HSE06 single point with band energies, 2 runs (10 atoms): 9 s (3×3×3 k-mesh, bands at 1 k-point) and 21 s (5×5×5 k-mesh, bands at 5 k-points) on 16 vCPUs (AMD EPYC).", "HSE06+SOC single point with band energies (10 atoms, 3×3×3 k-mesh, bands at 1 k-point): 39 s on 16 vCPUs (AMD EPYC).", "Together these used 18 vCPU-minutes."]}}